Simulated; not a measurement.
{"formula": "CrVMo2O6", "space_group": "R3", "property": "lattice thermal conductivity", "of": {"temperature_K": 300}, "method": {"name": "the phonons' Boltzmann equation with three-phonon, four-phonon and isotope scattering but none by spins, and wave-like tunnelling between branches, on forces from r²SCAN+U", "program": "Our DFT code, phono3py 4.13 and FourPhonon 1.3, with our own scripts for the force constants", "known_error": "In our test of r²SCAN near 300 K on 44 crystals that are bonded in three dimensions, it lay typically 13% above single crystals' measured values and 50% above polycrystals', and one in ten was off by a factor of 2. None of those was a metal or a magnet, or held hydrogen."}, "notes": ["Cr and Mo are ordered here on sites with like surroundings, over which a real sample may mix them at random. The conductivity is the ordered model's. Scattering by disorder is left out, so the disordered alloy's may be several times lower, above all where it mixes unlike masses.", "The conductivity is a mean over directions, for the perfect lattice as it is at 0 K, whether or not that survives to this temperature.", "The force constants were fitted to the forces in 70 randomly displaced supercells, with Born charges found by perturbation theory in our DFT code with PBEsol+U, on the crystal as relaxed in that, with a U of 2.8 eV on Cr, 4.38 eV on Mo and 2.4 eV on V.", "The forces are those of the antiferromagnetic state that was calculated, at 0 K. Heat that the spins carry is left out, and so is their scattering of phonons. That scattering would lower the lattice's part, above all where the spins are disordered. In our test at 300 K, MnF₂, MnO and MnTe, and NiO and Fe₂O₃ with a U, came out at 0.7 to 1.4 times their measured conductivities, but Cr₂O₃ at 3.4 times.", "The strongest bonds set the cubic forces' share, which says little of a loosely held atom.", "The carriers' medians are weighted by the heat that each mode carries, and that of the free path needn't be the product of the other two. These medians follow whichever modes still carry the heat, so more scattering can raise them.", "Branches are counted from the lowest at each wavevector.", "The phonons' mesh has 1,089 wavevectors, and a listed mode's share of the heat is that of all its equivalent wavevectors together. The modes nearest Γ also stand for the longer waves that the mesh misses, so their shares, and those of the lowest frequencies, depend on the mesh.", "Tunnelling between branches is in the conductivity, and is left out of the shares of the heat and of the medians.", "The grains' walls are taken to scatter every phonon. The values by axis within one grain include tunnelling.", "An element's sites are numbered in the order in which the structure lists them.", "The heat capacity and the diffusivity too are the vibrations' alone.", "Wavevectors q are in the reciprocal axes of the conventional cell.", "The remaining notes are on the crystal's structure and ground state.", "In r²SCAN+U, our DFT code puts Mo₂O₃, of which our lists have no measured sample, 0.2 eV per Mo below a mixture of Mo and MoO₂, with the metal at its fitted energy. VASP, whose U acts on other orbitals, puts it 0.1 eV above. So the energy of a reaction in which trivalent Mo changes its valence is unsure by a few tenths of an eV per Mo, which can bear on the energy above the hull.", "The gap in r²SCAN+U may be too narrow, but a U on Mo or W can also open a gap in a crystal that is really a metal.", "r²SCAN+U can choose the wrong magnetic order, or give one to a crystal that really has none."], "caution": "The crystal's structure or ground state is in some doubt; see the notes after the results.", "values": {"conductivity_W_per_m_K": 26, "conductivity_by_axis_W_per_m_K": {"a": 25, "b": 25, "c": 27}, "isotopically_pure_conductivity_W_per_m_K": 26, "conductivity_in_100_nm_grains_W_per_m_K": 13, "conductivity_by_axis_within_one_100_nm_grain_W_per_m_K": {"a": 12, "b": 12, "c": 14}, "frequency_below_which_heat_is_carried_in_100_nm_grains_cm-1": {"50%": 119, "90%": 256}, "percent_of_heat_by_the_lowest_three_branches_in_100_nm_grains": 74, "lattice_thermal_diffusivity_mm2_per_s": 9.0, "isochoric_heat_capacity_MJ_per_m3_K": 2.84, "heat_carriers": {"median_free_path_nm": 91, "median_speed_km_per_s": 3.6, "median_lifetime_ps": 23, "percent_of_heat_capacity_that_carries_half_the_heat": 1.1}, "frequency_below_which_heat_is_carried_cm-1": {"50%": 82, "90%": 212}, "percent_of_heat_by_frequency_cm-1": {"0 to 50": 27, "50 to 100": 33, "100 to 150": 23, "150 to 200": 7, "200 to 250": 5, "250 to 300": 4, "over 300": 2}, "percent_of_heat_by_branch": {"1": 40, "2": 21, "3": 24, "4": 2, "5": 1, "6": 1, "7 to 30": 10}, "modes_that_carry_the_most_heat": [{"branch": 3, "at": "q = (1/11, 0, 0)", "equivalent_wavevectors": 6, "frequency_cm-1": 49, "speed_km_per_s": 7.1, "lifetime_ps": 100, "percent_of_heat": 6.8}, {"branch": 1, "at": "q = (1/11, 0, 0)", "equivalent_wavevectors": 6, "frequency_cm-1": 25, "speed_km_per_s": 3.8, "lifetime_ps": 240, "percent_of_heat": 4.4}, {"branch": 1, "at": "q = (1/11, 0, 1/3)", "equivalent_wavevectors": 6, "frequency_cm-1": 35, "speed_km_per_s": 3.3, "lifetime_ps": 220, "percent_of_heat": 3.2}, {"branch": 1, "at": "q = (0, 1/11, 1/3)", "equivalent_wavevectors": 6, "frequency_cm-1": 35, "speed_km_per_s": 3.5, "lifetime_ps": 160, "percent_of_heat": 2.6}, {"branch": 2, "at": "q = (1/11, 0, 0)", "equivalent_wavevectors": 6, "frequency_cm-1": 30, "speed_km_per_s": 4.3, "lifetime_ps": 98, "percent_of_heat": 2.4}, {"branch": 3, "at": "q = (0, 0, 1/3)", "equivalent_wavevectors": 2, "frequency_cm-1": 54, "speed_km_per_s": 6.8, "lifetime_ps": 82, "percent_of_heat": 2.3}, {"branch": 1, "at": "q = (1/11, 1/11, 0)", "equivalent_wavevectors": 6, "frequency_cm-1": 42, "speed_km_per_s": 3.5, "lifetime_ps": 130, "percent_of_heat": 1.8}, {"branch": 3, "at": "q = (1/11, 0, 1/3)", "equivalent_wavevectors": 6, "frequency_cm-1": 76, "speed_km_per_s": 7.2, "lifetime_ps": 25, "percent_of_heat": 1.7}], "heat_capacity_weighted_anharmonic_linewidth_percent_of_frequency": 0.77, "cubic_forces_at_classical_thermal_displacements_percent_of_harmonic": 15, "four_phonon_percent_of_heat_carrying_phonons_scattering": 2, "tunnelling_percent_of_conductivity": 1}, "structure": {"cell": {"a": 5.167, "c": 14.234}, "sites": [["Cr", "3a", 0, 0, 0], ["V", "3a", 0, 0, 0.4971], ["Mo", "3a", 0, 0, 0.1941], ["Mo", "3a", 0, 0, 0.6923], ["O", "9b", 0.0112, 0.3705, 0.2615], ["O", "9b", 0.0219, 0.7051, 0.0935]], "relaxed_in": "r²SCAN+U (U = 1 eV on Cr, 1 eV on V and 2.7 eV on Mo)", "starting_structure": "a calculated one from the Alexandria database"}, "ground_state": {"method": "r²SCAN+U", "program": "our DFT code", "energy_above_hull_meV_per_atom": 29, "magnetic_order": "antiferromagnetic", "kind_of_order_is_decided_in_this_method": false}, "notes_on_the_results": {"notes": ["The conductivity would be 2% higher without four-phonon scattering, and unchanged in the relaxation-time approximation.", "Our own correction for the longest sound waves, which phono3py's mesh samples poorly, gives 12% of the conductivity.", "By the fitted force constants, the lowest optical mode at Γ is 202 cm⁻¹, moving the atoms mostly along c, with 67% of its kinetic energy on Mo (41% on Mo1 and 26% on Mo2) and 22% on V; and the lowest mode of the waves that double the cell, at q = (0, 1/2, 1), is 114 cm⁻¹, with 56% of its kinetic energy on Mo (29% on Mo2 and 28% on Mo1), 21% on O (11% on O2 and 10% on O1), 12% on V and 11% on Cr. A mode can be low because its atoms are heavy, so these shares needn't show which atom is held most loosely.", "A separate calculation of its harmonic spectrum, by frozen waves, found no imaginary mode at its own wavevectors.", "The remaining notes are on the crystal's structure and ground state.", "The magnetic order is undecided, since the lowest states are too close to rank with confidence."]}, "run_times": {"this_property": ["Drawing of randomly displaced supercells: 2 s on 4 vCPUs (AMD EPYC).", "Our DFT code, r²SCAN+U single point, 74 runs (spin-polarised): from 25 s (60 atoms, 2×2×2 k-mesh) to 4.8 min (100 atoms, 16 k-points) on 16 vCPUs, summing to 1.7 h.", "Our DFT code, PBEsol+U single point, 4 runs (20 atoms, spin-polarised): from 7 s (32 k-points, light settings) to 12 s (49 k-points) on 4 vCPUs (AMD EPYC), summing to 39 s.", "Our DFT code, PBEsol+U single point (20 atoms, 242 k-points, spin-polarised): 19 s on 16 vCPUs (AMD EPYC).", "Our DFT code, PBEsol+U search for the lowest filling of the orbitals, 2 runs (20 atoms, 16 k-points, spin-polarised, light settings): 7 to 52 s each on 4 vCPUs (AMD EPYC).", "Our DFT code, PBEsol+U relaxation (20 atoms, 49 k-points, spin-polarised, 6 steps): 12 s on 16 vCPUs (AMD EPYC).", "Our DFT code, PBEsol+U single point with band energies, 3 runs (20 atoms, 242 k-points, spin-polarised): from 24 s (bands at 30 k-points) to 31 s (bands at 48 k-points) on 16 vCPUs (AMD EPYC), summing to 82 s.", "Our DFT code, PBEsol+U DFPT permittivity and Born charges with their ground state (20 atoms, 81 k-points, further k-points of its own for the field's response, spin-polarised): 54 s on 16 vCPUs (AMD EPYC).", "phono3py and FourPhonon, phonon Boltzmann transport with three-phonon scattering and randomly sampled four-phonon processes, after a fit of force constants to given forces (10 atoms, 1,089 three-phonon q-points): 5.5 min on 16 vCPUs (AMD EPYC).", "Together these used 29 vCPU-hours."]}}